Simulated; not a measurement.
{"formula": "NbV2B4", "space_group": "Immm", "property": "optical response and colour of a metal", "method": {"name": "r²SCAN", "program": "dft", "known_error": "In our tests on 21 metals, its reflectance near 633 nm missed the measured one by 4 percentage points in the median, but by 19 to 28 in copper, TiN and AuAl₂, and in an earlier test by 38 in VN."}, "notes": ["The spectrum is that of independent particles, without local fields or spin–orbit coupling. The free electrons' damping isn't calculated, but taken as 0.1 eV. The transitions between bands are smeared by 0.1 eV, and their lifetimes, which would smooth peaks and dips, are left out.", "A reflectance is a flat surface's at normal incidence, and the colour is that of its mirror reflection in daylight. They and ε are means over polarisations. The film is free-standing and has that mean ε, and the sunlight is AM1.5G. The sphere is far smaller than the wavelength, and a value for a range is a mean over photon energy.", "The lowest plasmon is taken as the first energy at which ε₁ rises through zero with an ε₂ under 2, or under 5 if that zero is sharp. The strongest peak of energy loss can lie far higher. Over 8 eV ε₁ often grazes zero, so the plasmon can be many eV wide, and another zero could have counted. Its energy hasn't been tested against measurement."], "values": {"unscreened_plasma_energy_of_free_electrons_eV": 4.89, "least_unscreened_plasma_energy_over_polarisations_eV": 4.62, "polarisation_of_plasmon_and_onset": "along a", "lowest_plasmon_eV": 23.5, "interband_onset_eV": null, "reflectance_percent": {"450 nm": 49, "550 nm": 52, "633 nm": 55, "650 nm": 56}, "permittivity_at_633_nm": {"ε1": -0.76, "ε2": 20}, "interband_ε2": {"0.5 eV": 52, "0.75 eV": 45, "1 eV": 34, "1.25 eV": 31, "1.5 eV": 26, "2 eV": 20, "3 eV": 14, "5 eV": 10}, "plasmonic_quality_−ε1/ε2_at_633_nm": 0.04, "colour_CIELAB": {"L*": 77, "a*": 1, "b*": 3, "C*": 3}, "sunlight_absorbed_by_an_opaque_piece_percent": 41, "daylight_through_a_10_nm_film_percent": 24, "width_of_hyperbolic_range_eV": 0.0, "absorption_of_a_small_sphere_in_water_um2_per_um3": {"400 to 700 nm": 14, "700 to 1350 nm": 5.0}, "mean_interband_ε2_from_800_to_2500_nm": 36}, "structure": {"cell": {"a": 3.033, "b": 3.148, "c": 13.382}, "sites": [["Nb", "2a", 0, 0, 0], ["V", "4j", 0.5, 0, 0.1883], ["B", "4i", 0, 0, 0.4304], ["B", "4j", 0.5, 0, 0.3592]], "relaxed_in": "r²SCAN", "starting_structure": "a calculated one from the Alexandria database"}, "ground_state": {"method": "r²SCAN", "program": "dft", "energy_above_hull_meV_per_atom": 13, "magnetic_order": "none"}, "notes_on_the_results": {"notes": ["The DFT code found the electrons' ground state again for the spectrum, with its own PAW datasets, at the structure that an earlier build had relaxed. The spectrum's ε₁ includes, at each photon energy, the part from the empty bands above those that are summed, and from the atoms' cores where their datasets allow that.", "The free electrons' plasma energy is 4.89 eV (5.3 along a, 4.6 along b and 4.8 along c). The plasmon is given for light polarised along a, where the crystal conducts best. That polarisation's ε₁ first rises through zero at 1.73 eV, but with an ε₂ of 21 that is too damped to count as a plasmon. The lowest zero that is sharp, or has little loss, is the plasmon at 23.50 eV.", "For light polarised along a, the ε₂ of the transitions between bands is already over 1 at 0.3 eV, the lowest energy that is looked at, so no onset is given. A clear window, in which it stays under 1 just above the plasmon, is looked for only where the plasmon lies under 5 eV.", "At 633 nm, by axis, ε is 0.22 + 20i along a, −0.50 + 21i along b and −2.0 + 20i along c.", "The absorption of a small sphere of it in water has no strong, clear peak between 0.5 and 5 eV, but rises to 46 μm² per μm³ by 5 eV. The sphere's plasmon needs ε₁ near −3.5 and a small ε₂.", "From 3.71 eV to 5.44 eV, ε₁ is negative for one polarisation and positive for another, and that is the widest of several such stretches. But to count as hyperbolic it has to be larger in size than ε₂ in both, and no such range is 0.05 eV wide. Within that stretch it comes nearest at 4.96 eV, where ε is −0.78 + 9.9i along a, −1.7 + 11i along b and 1.8 + 11i along c."]}, "run_times": {"this_property": ["r²SCAN single point with independent-particle optics (7 atoms, 1,125 k-points, 39 empty bands, k·p interpolation between the k-points): 23 s on 16 vCPUs (Intel Xeon)."]}}